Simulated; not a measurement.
{"property": "adsorption energy", "adsorbate": "Si(nPr)Cl3", "adsorbate_name": "trichloro(propyl)silane", "adsorbate_formula": "C3H7Cl3Si", "surface": "amorphous SiO₂ with 4.1 OH per nm²", "series": ["Adsorption of Si(nPr)Cl3 on hydroxylated amorphous oxides, changing the oxide", "Adsorption of Si(nPr)Cl3 on the metals, nitrides and oxides that meet in selective deposition, changing the surface", "Adsorption of Si(nPr)Cl3 on amorphous SiO₂, changing how the surface is ended"], "definition": "The energy of the slab with one adsorbate, less those of the relaxed clean slab and the free adsorbate, so that a negative one means binding. It has no zero-point, thermal or spin–orbit term.", "method": "Plane-wave PAW DFT, with a dipole correction and Gaussian smearing of 0.01 eV, extrapolated to none. r²SCAN+rVV10 relaxed the slabs at a cutoff of 570 eV with the Γ point. rev-vdW-DF2, RPBE-D3, HSE06-D3 and ωB97M-V are self-consistent single points on those structures, at 510 eV (570 for ωB97M-V). D3 is the dftd3 library's, with zero damping for RPBE and Becke–Johnson damping for HSE06. The free adsorbate is in a box, at Γ, relaxed from a conformer that the learned potential OrbMol chose. The DFT code's cutoffs are the middle of a smooth edge, and its single points have its search for lower electronic states. The slab's runs have no spin, and that with the adsorbate was tested for a magnetic state.", "slab": "The slab was cut from a glass that the learned potential PET-MAD-S 1.6 quenched from the melt, and that r²SCAN+rVV10 relaxed to zero stress. Its lower part is held, and the cut bonds there are capped with H or OH. That potential chose which silanols to condense, and annealed the top, and r²SCAN+rVV10 then chose among several forms. Its cell has 60 O, 29 Si and 12 H, and one adsorbate on one side, which is 0.69 per nm².", "search": "The learned potential PET-MAD with D3 and another learned potential proposed poses from 240 starts and 48 further moves. DFT took a few steps in 10 trials, and went on to relax 5. The search was for the whole molecule, and didn't look for its reactions, whose products may lie much lower. Starts were put in contact, so a barrier may lie between the gas and a structure here.", "known_errors": "Against 14 measured energies of small molecules on hydroxylated silica, r²SCAN+rVV10 failed our check. It missed them by 0.51 eV on average (95% of their mean), mostly binding too strongly, and changes between like cases by 0.30 eV (326%). The other methods' errors in the energies were 83% in rev-vdW-DF2, 78% in RPBE-D3, 101% in HSE06-D3 and 93% in ωB97M-V. All but one of those cases set a powder against the best site of a small patch of glass, which has deep hollows and strained Si. They leave out additions across a Si–O bond, by a rule made after the first results. On quartz, the one crystal, r²SCAN+rVV10's error was 5%. None of those adsorbates had Cl or Si. In 76 adsorptions of molecules on silicon and, less often, its oxide and nitride, mostly weak ones, the mean differences from our values corrected to CCSD(T) were 8% (0.05 eV) for r²SCAN+rVV10, 10% for rev-vdW-DF2, 12% for ωB97M-V, 15% for RPBE-D3 and 17% for HSE06-D3. In 70 random cases, two searches that were at least as thorough as this one differed by over 0.05 eV in five (by up to 1.2 eV, or about 50%), and in a sixth only one of them found a minimum with the molecule whole. So a lower structure is missed in a few per cent or more. In 25 cases, 1.3 to 2 times the area moved the energy by 0.02 eV on average (1%), and 0.19 at most. In 27 cases on nine crystalline faces, a slab half as thick again moved it by 0.01 eV on average (1%) and 0.08 at most, but on rutile TiO₂(110) the thickness moved it by up to 0.3 eV (12%). ", "notes": ["This is one patch of 1.5 nm² of one glass, whose sites differ from each other and from other patches'. It has strained small rings, and hollows about 5 Å deep.", "The energies here count from a higher, metastable form."], "adsorption_energy_eV": {"r²SCAN+rVV10": -0.83, "rev-vdW-DF2": -0.79, "RPBE-D3": -0.82, "HSE06-D3": -0.99, "ωB97M-V": -0.89}, "agreement": "The 5 functionals agree on the sign. They span 0.20 eV, or 24% of r²SCAN+rVV10's value.", "log10_of_the_desorption_rate_per_s": {"about": "Only an estimate, which takes the binding energy for the barrier. Its prefactor of 1e16 per second is assumed, and could be off by two or three powers of ten. Each 0.1 eV of error in the energy is about another, and r²SCAN+rVV10 mostly binds too strongly, so the true rate is probably higher, and may lie outside the range. A reaction may come first.", "150 °C": {"r²SCAN+rVV10": 6, "range_over_the_functionals": [4, 7]}, "300 °C": {"r²SCAN+rVV10": 9, "range_over_the_functionals": [7, 9]}}, "in_r²SCAN+rVV10": {"geometry": {"about": "A bond here is a distance within 0.4 Å of the sum of two covalent radii, or 0.3 Å with H.", "binding": "No atom of it is within bonding distance of the surface. It accepts 2 hydrogen bonds.", "hydrogen_bonds_ang": [{"surface O–H···Cl": 2.35}, {"surface O–H···Cl": 2.37}], "height_of_its_lowest_C_over_the_outermost_O_ang": -1.79, "its_most_changed_bonds_free_and_adsorbed_ang": {"Si–Cl": [[2.04, 2.063], [2.041, 2.064], [2.042, 2.024]], "Si–C": [[1.846, 1.836]]}, "largest_move_in_the_slab_but_for_H_ang": {"O": 0.25}, "shortest_distance_to_its_periodic_images_ang": 7.15}, "parts_of_the_energy_eV": {"straining_the_slab": 0.07, "straining_the_adsorbate": 0.02, "joining_the_two_in_those_shapes": -0.92}, "rVV10's_term_within_the_whole_eV": -0.51, "bader_charges_e": {"net_on_the_adsorbate's_atoms": 0.04, "at_its_closest_bonds_before_and_after": {"surface H (which had bonds to 1 O)": [0.61, 0.62], "adsorbate Cl (which had bonds to 1 Si)": [-0.78, -0.77]}}, "dipole_of_the_free_adsorbate_debye": 2.16, "shift_of_the_vacuum_level_on_adsorption_eV": 0.29, "other_relaxed_structures": [{"binding": "No atom of it is within bonding distance of the surface. It accepts 2 hydrogen bonds.", "energy_from_the_same_zero_eV": -0.78}], "structure": {"about": "In Å, from the slab's nearest atom, with z along the outward normal.", "cell_ang": [[12.048, 0.0, 0.0], [-0.184, 12.041, 0.0], [0.0, 0.0, 32.0]], "adsorbate": ["Si 2.90 1.67 0.85", "C 4.78 4.47 -1.65", "C 3.99 3.93 -0.46", "C 3.63 2.45 -0.65", "H 4.24 4.32 -2.59", "H 5.74 3.96 -1.74", "H 4.96 5.54 -1.54", "H 4.59 4.05 0.45", "H 3.08 4.51 -0.32", "H 4.52 1.85 -0.89", "H 2.94 2.32 -1.49", "Cl 2.29 -0.26 0.47", "Cl 4.20 1.61 2.40", "Cl 1.23 2.69 1.48"], "nearest_atoms_of_the_slab": ["H 0.00 0.00 0.00", "H -0.14 4.07 0.12", "O 7.16 2.04 -2.51", "O 6.26 0.02 -1.07", "O 1.74 3.84 -3.36", "O 7.19 6.71 -0.65", "O 2.01 1.19 -3.78", "O 4.19 6.30 -4.45", "H 7.56 3.00 0.04", "O 8.00 5.34 -2.84", "O 7.27 2.07 0.14", "O 2.03 6.45 -2.30", "Si 7.41 1.15 -1.15", "O 8.40 4.40 -0.38", "O 6.46 7.27 -3.53", "H 7.14 7.66 -0.86", "Si 8.30 5.75 -1.28", "Si 1.23 5.40 -3.26", "Si 1.35 2.58 -4.34", "O -0.90 4.59 -0.16", "O -0.93 0.21 -0.11", "Si 5.02 7.67 -4.11", "O 2.52 -3.26 -1.13", "O 3.03 -1.14 -2.75", "O 4.83 -2.11 -1.08", "O 4.02 8.52 -3.16", "Si 3.62 -2.50 -2.06", "O 4.44 3.03 -6.02"]}}, "orbital_levels_from_the_vacuum_eV": {"about": "A thin slab's edges differ from a thick crystal's, and may be those of either face. An empty level within 1.2 eV of the vacuum is left out.", "r²SCAN+rVV10": {"clean_slab_over_the_whole_zone": {"highest_filled": -8.15, "lowest_empty": -1.94}, "free_adsorbate": {"highest_filled": -7.87}, "with_the_adsorbate_on_the_mesh": {"highest_filled": -8.26, "lowest_empty": -2.21, "shares_of_those_on_the_adsorbate": [0.9, 0.07]}}, "HSE06": {"clean_slab_over_the_whole_zone": {"highest_filled": -9.09, "lowest_empty": -1.75}, "free_adsorbate": {"highest_filled": -8.51}, "with_the_adsorbate_on_the_mesh": {"highest_filled": -8.89, "lowest_empty": -1.97, "shares_of_those_on_the_adsorbate": [0.97, 0.06]}}}, "runs_below": "They are those on the slab with its adsorbate, and any that ran out of memory. The references' had like inputs, and are left out with their warnings. The first steps were stopped after six on purpose, which the DFT code can call a failure.", "run_times": ["relaxations with a learned potential, and not DFT (115 atoms): 43 s on one shared H100.", "search for poses with the learned potential PET-MAD-S 1.6.0 and D3 (115 atoms): 1,784 s on 16 vCPUs (AMD EPYC).", "r²SCAN+rVV10 first steps from several poses in the DFT code, 3 runs (115 atoms): 126 to 269 s each on 8 vCPUs (AMD EPYC).", "r²SCAN+rVV10 relaxation, 5 runs (115 atoms): 29 to 386 s each on 8 vCPUs (AMD EPYC).", "r²SCAN+rVV10 single point, 2 runs (115 atoms): 126 to 172 s each on 8 vCPUs (AMD EPYC, Intel Xeon).", "rev-vdW-DF2 and RPBE single points (115 atoms): 36 s on 8 vCPUs (AMD EPYC).", "HSE06 single point (115 atoms): 17 s on one H200.", "ωB97M-V single point (115 atoms): 17 s on one H200."]}